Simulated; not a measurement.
{"formula": "Zn3In2O6", "space_group": "P2_1/m", "property": "surface energy and band edges", "of": {"face": "(0 0 1)", "termination": "3 O, with 3 Zn at 0.25 Å beneath it as cut"}, "method": {"name": "r²SCAN on a slab, with HSE06 for the band edges that are marked so", "program": "dft", "known_error": "In our tests on ten faces, ionisation energies were on average 0.4 eV off in HSE06 and 0.8 in r²SCAN, and up to 1.1 and 1.7 too low (MgO), and seven faces' affinities 0.3 and 0.4 eV off on average, and up to 0.9 and 1.2; the surface energy is untested."}, "notes": ["The slab is bare and stoichiometric. A learned potential (PET-OMat) chose its cut and starting positions, from which r²SCAN relaxed it, with its middle held. A reconstruction may have been missed.", "The remaining notes are on the crystal's structure and ground state.", "The gap of an oxide of Zn, Cd, In or tetravalent Sn in r²SCAN is often half the real one."], "structure": {"cell": {"a": 5.84, "b": 6.751, "c": 14.114, "beta": 97.89}, "sites": [["Zn", "2e", 0.2312, 0.25, 0.2131], ["Zn", "2e", 0.3548, 0.25, 0.5907], ["Zn", "4f", 0.1343, 0.0009, 0.4097], ["Zn", "4f", 0.2599, 0.5036, 0.7862], ["In", "2a", 0, 0, 0], ["In", "2e", 0.4984, 0.25, 0.9985], ["In", "2e", 0.6306, 0.25, 0.4019], ["In", "2e", 0.7533, 0.25, 0.7665], ["O", "2e", 0.1879, 0.25, 0.0725], ["O", "2e", 0.3001, 0.25, 0.4283], ["O", "2e", 0.3918, 0.25, 0.7465], ["O", "2e", 0.5768, 0.25, 0.2491], ["O", "2e", 0.6956, 0.25, 0.5986], ["O", "2e", 0.8061, 0.25, 0.9201], ["O", "4f", 0.0763, 0.0139, 0.2552], ["O", "4f", 0.1881, 0.0031, 0.5725], ["O", "4f", 0.308, 0.5031, 0.9268]], "relaxed_in": "r²SCAN", "starting_structure": "a calculated one from the Alexandria database", "slab": {"atoms": 88, "thickness_A": 28.0, "surface_cell": {"a": 5.84, "b": 6.75, "gamma": 90.0}}}, "values": {"surface_energy_J_per_m2": 0.38, "ionisation_energy_eV": 6.4, "electron_affinity_eV": 5.19, "ionisation_energy_hse06_eV": 7.24, "electron_affinity_hse06_eV": 4.84, "gap_at_face_eV": 1.21, "tensile_surface_stress_averaged_over_directions_N_per_m": 3.0, "outer_atoms_move_out_from_slab_middle_A": {"O": 0.06}}, "ground_state": {"method": "r²SCAN", "program": "dft", "energy_above_hull_meV_per_atom": 40, "magnetic_order": "none"}, "notes_on_the_results": {"notes": ["The cut breaks 15.2 Zn–O (2.27 to 2.28 Å) bonds per nm², besides 5.1 In–O (2.75 Å) contacts, for the two new faces together."]}, "run_times": {"this_property": ["The learned potential PET-OMat, first guess at the structure, which DFT may not use (44 atoms): 9 s on 4 vCPUs (Intel Xeon).", "The learned potential PET-OMat, screening and relaxations of candidate slabs, 2 runs: 4.1 min (at most 128 atoms, 5 faces) and 9.7 min (at most 200 atoms, 9 faces) on 16 vCPUs (AMD EPYC).", "r²SCAN relaxation in a fixed cell, 2 runs (9 k-points, cell with vacuum): 18 s (44 atoms, 6 steps) and 29 s (88 atoms, 3 steps) on 16 vCPUs.", "r²SCAN single point, 3 runs: from 10 s (44 atoms, 24 k-points) to 21 s (88 atoms, 12 k-points, cell with vacuum) on 16 vCPUs, summing to 44 s.", "r²SCAN single point (44 atoms, 6 k-points, cell with vacuum): 37 s on 4 vCPUs (Intel Xeon).", "r²SCAN single point with band energies, 2 runs: 10 s (44 atoms, 36 k-points, bands at 1 k-point) and 2.1 min (88 atoms, 12 k-points, bands at 22 k-points, cell with vacuum) on 16 vCPUs (Intel Xeon).", "r²SCAN single point with band energies (44 atoms, 18 k-points, bands at 1 k-point): 28 s on 4 vCPUs (Intel Xeon).", "HSE06 single point with band energies (44 atoms, 36 k-points, bands at 1 k-point): 72 s on 32 vCPUs (Intel Xeon).", "HSE06 single point (44 atoms, 6 k-points, cell with vacuum): 1.7 min on 16 vCPUs (Intel Xeon).", "Together these used 5.9 vCPU-hours."]}}